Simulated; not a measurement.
{"formula": "MgZn2BeO4", "space_group": "I-42m", "property": "Raman spectrum", "method": {"name": "harmonic modes at Γ, from force constants, Born charges and Raman tensors by perturbation theory in r²SCAN, with Placzek's formula for a powder's areas at 532 nm and 300 K, off resonance", "program": "The DFT code, with our own scripts for the modes, their symmetries and their areas", "known_error": "In our tests on 40 insulators, half of 110 measured Raman lines were met within 1.4%, and nine in ten within 7%; the line of largest area was the one that is measured strongest in 8 of 10 crystals (whose spectra we took from memory), and no efficiency was set against a measured one."}, "notes": ["Strongest means of largest area. Widths aren't calculated, and a narrow line may stand taller.", "Only a few kinds of bond are examined in naming a mode's motion, so it may also stretch others.", "Stability away from Γ wasn't calculated.", "The remaining notes are on the crystal's structure and ground state.", "The gap in r²SCAN is typically 20 to 30% too narrow, by our tests."], "caution": "Some of these results are doubtful; see the notes after them.", "values": {"lines_allowed_by_symmetry": 14, "strongest_line_cm-1": 606, "strongest_line_percent_of_area": 49, "strongest_line_efficiency_1e-9_per_cm_per_sr": 46, "total_efficiency_1e-9_per_cm_per_sr": 93, "lines": [{"frequency_cm-1": 171, "symmetry": "B1", "area_percent_of_strongest": 3, "kinetic_energy_and_motion": "Zn 95%"}, {"frequency_cm-1": 193, "symmetry": "E", "area_percent_of_strongest": 4, "kinetic_energy_and_motion": "Zn 64%, O 19%, Mg 17%"}, {"frequency_cm-1": 216, "symmetry": "E", "area_percent_of_strongest": 12, "kinetic_energy_and_motion": "Zn 61%, O 19%, Mg 16%"}, {"frequency_cm-1": 320, "symmetry": "B2", "area_percent_of_strongest": "<1", "kinetic_energy_and_motion": "Mg 72%, Zn 15%"}, {"frequency_cm-1": 385, "symmetry": "B2", "area_percent_of_strongest": 9, "kinetic_energy_and_motion": "O 63%, Zn 27%; shifts BeO₄ groups"}, {"frequency_cm-1": 413, "symmetry": "E", "area_percent_of_strongest": 15, "kinetic_energy_and_motion": "O 67%, Mg 18%; stretches Zn–O"}, {"frequency_cm-1": 507, "symmetry": "E", "area_percent_of_strongest": 4, "kinetic_energy_and_motion": "O 65%, Mg 32%; stretches Mg–O"}, {"frequency_cm-1": 524, "symmetry": "E", "area_percent_of_strongest": 17, "kinetic_energy_and_motion": "O 89%; bends BeO₄ groups"}, {"frequency_cm-1": 525, "symmetry": "A1", "area_percent_of_strongest": 4, "kinetic_energy_and_motion": "O 100%; bends BeO₄ groups"}, {"frequency_cm-1": 547, "symmetry": "B2", "area_percent_of_strongest": "<1", "kinetic_energy_and_motion": "O 88%; bends BeO₄ groups"}, {"frequency_cm-1": 564, "symmetry": "B1", "area_percent_of_strongest": 6, "kinetic_energy_and_motion": "O 95%; bends BeO₄ groups"}, {"frequency_cm-1": 606, "symmetry": "A1", "area_percent_of_strongest": 100, "kinetic_energy_and_motion": "O 100%; stretches Be–O symmetrically"}, {"frequency_cm-1": 649, "symmetry": "B2", "area_percent_of_strongest": 7, "kinetic_energy_and_motion": "Be 88%; stretches Be–O antisymmetrically"}, {"frequency_cm-1": 655, "symmetry": "E", "area_percent_of_strongest": 20, "kinetic_energy_and_motion": "Be 86%; stretches Be–O antisymmetrically"}], "optical_modes_by_where_symmetry_allows_them": {"Raman": "2A1 + 2B1", "Raman and infrared": "4B2 + 6E", "neither Raman nor infrared": "A2"}, "mean_electronic_permittivity": 3.5}, "structure": {"cell": {"a": 4.387, "c": 8.591}, "sites": [["Mg", "2a", 0, 0, 0], ["Zn", "4d", 0, 0.5, 0.25], ["Be", "2b", 0, 0, 0.5], ["O", "8i", 0.2212, 0.2212, 0.3888]], "relaxed_in": "r²SCAN", "starting_structure": "a calculated one from the Alexandria database"}, "ground_state": {"method": "r²SCAN", "program": "dft", "energy_above_hull_meV_per_atom": 76, "magnetic_order": "none"}, "notes_on_the_results": {"notes": ["In the vibration at 606 cm⁻¹, with the largest move of an atom taken as 0.1 Å, the first-order changes of length include +0.09 Å for Be–O (1.67 Å long) and −0.05 Å for Zn–O (1.96 Å long).", "With a least direct gap of only 2.77 eV in r²SCAN, the Raman strengths are rough, and in our test a gap of 1.2 eV gave ZnO the wrong strongest line. They grow fast as a gap narrows, so any error in the gap shows in them, and a laser of 2.33 eV that is near the real gap, or above it, gives other strengths, by resonance.", "Polar modes are given at their transverse frequencies, with only the Raman area that is scattered within about 15 cm⁻¹ of those. Their longitudinal and oblique waves scatter at other frequencies, up to 805 cm⁻¹, and are left out of the lines, the total and the shares."]}, "run_times": {"this_property": ["r²SCAN DFPT Γ-point phonons, permittivity and Born charges with their ground state (8 atoms, 200 k-points, further k-points of its own for the field's response): 15 s on 16 vCPUs (AMD EPYC).", "r²SCAN DFPT Raman tensors and χ⁽²⁾ with their ground state (8 atoms, 6×6×6 k-mesh, further k-points of its own for the field's response): 33 s on 16 vCPUs (AMD EPYC).", "Together these used 13 vCPU-minutes."]}}